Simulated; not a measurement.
{"formula": "Ta2TeSe2", "space_group": "C2/m", "property": "Bader charges", "method": {"name": "r²SCAN+rVV10, with Bader's analysis of the density", "program": "our DFT code", "known_error": "In our tests on over 100 crystals, our DFT code's and VASP's mean charges of an element differed by 0.01 e in the median, and by about 0.3 e at most, in perchlorates, where our DFT code's match a calculation with all the electrons."}, "notes": ["Sites are numbered by element in the order of the structure's list, and are given only where an element's atoms differ by 0.05 e or more.", "A Bader charge is not an oxidation state: in a salt it's usually smaller, and in an alloy it also counts how the atoms share the space.", "Our own script averages the atoms' charges, and gives any maximum of the density on a bond between two like atoms of a non-metal or metalloid to those atoms.", "Electrons between the atoms, as in an electride, count as an atom's unless the density has a maximum there.", "The values leave out spin–orbit coupling."], "structure": {"cell": {"a": 13.998, "b": 3.323, "c": 11.705, "beta": 120.78}, "sites": [["Ta", "4i", 0.0794, 0, 0.1386], ["Ta", "4i", 0.2678, 0, 0.6147], ["Te", "4i", 0.0626, 0, 0.3667], ["Se", "4i", 0.2958, 0, 0.2706], ["Se", "4i", 0.4015, 0, 0.0307]], "relaxed_in": "r²SCAN+rVV10", "starting_structure": "a calculated one from the Open Quantum Materials Database"}, "values": {"mean_charges_e": {"Ta": 1.12, "Te": -0.58, "Se": -0.83}, "charges_of_unlike_sites_e": {"Ta1": 1.26, "Ta2": 0.98}, "mean_basin_volumes_Å3": {"Ta": 15.2, "Te": 31.3, "Se": 27.6}}, "ground_state": {"method": "r²SCAN+rVV10", "program": "our DFT code", "energy_above_hull_meV_per_atom": 41, "magnetic_order": "none"}, "run_times": {"this_property": ["Our DFT code, r²SCAN+rVV10 single point with Bader charges (10 atoms, 400 k-points): 17 s on 16 vCPUs (AMD EPYC)."]}}